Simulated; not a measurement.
{"title": "HF breaking the Si–N back bond (to *NH) of (*N)₂(*NH)Si(CF₃), on β-Si₃N₄(0001) with 6.0 NH₂ and 6.0 NH per nm²", "sort": "cleavage of a back bond", "process": "chemical etching, by neutral molecules or atoms in a vacuum, with no ions, light or solvent", "equation": "(*N)₂(*NH)Si(CF₃) + HF(g) → (*N)₂SiF(CF₃) + *NH₂", "notation": "A star marks an atom that is bound to the rest of the solid, a dot a dangling bond, and (g) one molecule or atom in the gas.", "surface": "β-Si₃N₄(0001) with 6.0 NH₂ and 6.0 NH per nm². On the reacting Si atom, CF₃ took the place of NH₂.", "molecules": ["HF, hydrogen fluoride"], "series": [{"series": "A molecule breaks one of a surface atom's bonds (the proton's relay: none; the surface: β-Si₃N₄(0001) with 6.0 NH₂ and 6.0 NH per nm²; the site: 1; the bond: to *NH (a back bond); the atom's end groups: (CF₃); the atom's bonds to the solid: 3)", "what_changes": "the etchant", "here": "HF"}, {"series": "A molecule breaks one of a surface atom's bonds (the etchant: HF; the surface: β-Si₃N₄(0001) with 6.0 NH₂ and 6.0 NH per nm²; the site: 1; the bond: to *NH (a back bond); the atom's end groups: (CF₃); the atom's bonds to the solid: 3)", "what_changes": "the proton's relay", "here": "none"}, {"series": "A molecule breaks one of a surface atom's bonds (the etchant: HF; the proton's relay: none; the surface: β-Si₃N₄(0001) with 6.0 NH₂ and 6.0 NH per nm²; the site: 1; the bond: to *NH (a back bond); the atom's bonds to the solid: 3)", "what_changes": "the atom's end groups", "here": "(CF₃)"}, {"series": "A molecule breaks one of a surface atom's bonds (the etchant: HF; the proton's relay: none; the atom's end groups: (CF₃); the atom's bonds to the solid: 3; the kind of bond: one to the solid)", "what_changes": "the surface and its site", "here": "β-Si₃N₄(0001) with 6.0 NH₂ and 6.0 NH per nm²; site 1; (*N)₂(*NH)Si(CF₃); bond to *NH (a back bond)"}], "method": {"slab": "The slab was cut from the bulk crystal, with five atomic planes. Its lowest layers are held at the bulk's places, and their cut bonds are capped with H. Its top was annealed with the learned potential PET-MAD-S 1.6, and r²SCAN+rVV10 then chose among several forms. For this record DFT relaxed all but the 60 held atoms of the slab's 160 (Si₄₅CH₄₃N₆₈F₃), in a periodic cell of 13.16 by 13.16 Å at 120° (1.50 nm²) that is 25 Å high. The cell's sides and the held atoms' places were set beforehand, with our DFT code, another plane-wave PAW code.", "dft": "Plane-wave PAW DFT in VASP 6.6.1, with a cutoff of 500 eV, the Γ point alone, Gaussian smearing of 0.01 eV and a dipole correction. Each gas is one molecule in a box, at the same cutoff. The PAW datasets are VASP's C_GW_new, F_GW_new, H_GW, N_GW_new and Si, whose projectors are applied in real space on slabs. Structures were converged on r²SCAN+rVV10's own forces, to 0.03 eV/Å unless a doubt says otherwise, by our optimiser, in which a learned potential only chooses the next point. Each energy is then a single point from a fresh start, with its total moment held at a whole number. Where a closed shell on a slab had orbitals that polarise easily, or a narrow gap, a start with opposed moments was tried too, and a triplet if that won, if the gap was narrow or, in r²SCAN+rVV10, if one atom had filled and empty levels close together. A molecule with a small gap was tried at other total moments. Other methods began from r²SCAN+rVV10's moments, and on a slab kept an open shell's total. The lowest state is given, and that search can miss a lower one. The values in HSE06-D3(BJ), rev-vdW-DF2 and RPBE are such single points on r²SCAN+rVV10's structures, and not those methods' own minima or saddles. RPBE has no dispersion term, so can put a state that dispersion binds, as it does a large adsorbed molecule, far too high. Short launches in RPBE start each run, seed its spins, and print the charges of r²SCAN+rVV10's orbitals, which they then hold still. Their energies and forces, of which VASP can warn, aren't used. HSE06's exact exchange is on VASP's coarser grid (PRECFOCK = Fast), which by an estimate puts about 1% of such cases off by 0.02 to 0.05 eV, or over 10% of a small value.", "search": "Paths were searched with the potential PET-MAD (PET-MAD-S 1.6, learned from r²SCAN without spin), with D3(BJ) added. From 1 choice of reacting atoms it relaxed 177 poses with the bonds half made, tried to climb from 26 of them to saddles, and drove the bonds from 16 other starts, and found 34 paths, repeats included. One of the lowest paths was then tried in DFT. Each saddle has a negative curvature in DFT, and was followed down on both sides. A lower path, or another reaction altogether, may exist. Any barrier between the gas and the path's start wasn't searched for in DFT. Beside those counts, a second search from 38 new starts, with another learned potential, offered DFT no further path. The lowest product was also sought by a second search, from new starts. Adsorbed forms were then sought again, by 114 relaxations on PET-MAD, this time also keeping those in which a proton passes to a base. Some began on the nearby NH₂ groups, which was only tried for hydrogen halides. DFT relaxed 1 of the new forms, which gave the adsorbed complex.", "clusters": "A value “on a cluster” is the slab's in HSE06-D3(BJ), plus the named method's less HSE06-D3(BJ)'s on CH19FN6Si4, which is cut from each structure around the reacting atoms, with H on its 14 cut bonds. A gas is its own cluster. Those runs are PySCF's, all-electron and scalar-relativistic (X2C), with density fitting and no counterpoise correction. The functionals are in x2c-TZVPPall with added diffuse functions, and the VV10 and rVV10 terms are evaluated on densities that were converged without them. Whatever the cluster leaves out, such as most of a molecule's binding by dispersion, stays the hybrid's. As a test of the cut, the change from r²SCAN+rVV10 to HSE06-D3(BJ) in the barrier differs by 0.01 eV between cluster and slab, or 0% of that value. In six steps of deposition, ωB97M-V's values on a cluster lay a mean 0.07 eV (6%) from its values on the whole slab in our DFT code, mostly binding more, and 0.19 eV (25%) for one adsorption.", "zero_point_terms": "They are harmonic, from the vibrations of 9 atoms at and around the reacting bonds, with all the others held. DFT's are from central differences of 0.03 Å, which soften the turning of an X–H, so that a free H₂'s or HF's reads up to about 200i cm⁻¹. "}, "known_errors": ["Where 17 saddles from the same search were set against experiments, mostly for small molecules on silicon and metals, r²SCAN+rVV10's energy from the gas was off by 0.38 eV on average (70% of their mean size), and too low in 16. Against seven measured activation energies of eliminations from silanes, halodisilanes and germanes in the gas, r²SCAN+rVV10 with zero-point terms was off by 0.18 eV on average (8%), and missed our mark on the changes between like reactions (0.28 eV off, or about 100% of their mean size). On those molecules ωB97M-V (7%) and CCSD(T) (5%) met our marks. The highest step of one atom's removal didn't predict the measured activation energies of eight whole etches of Si and SiO₂, and missed our mark. Three of those, all by halogens or their atoms, had a stage for which no path to a stable product was found, and the other five were off by 0.8 eV on average (about 80%). These checks, and any counts of repeated searches, are from calculations in our DFT code, another code. The quickest 26 of 28 steps that were searched afresh in both codes had the same sort of outcome, though in one a search found only a part of the path. Their r²SCAN+rVV10 barriers and other energies differed by a mean 0.018 eV (under 2%), and by at most 0.05 eV but for two reaction energies (0.13 and 0.28 eV), whose searches probably found different products. The other 2 weren't compared.", "In a random 44 steps with a whole barrier, a harder search from another seed moved that by a mean 0.04 eV (3%), and lowered no highest saddle by over 0.05 eV, but in two it found only a barrier 0.3 or 0.5 eV (5 or 48%) higher. Of eight with a partial or stray path, it lowered one by 1.05 eV (75% of those barriers' mean). Of 11 with no barrier, it gave a saddle in one. ", "Energies are electronic ones, extrapolated to no smearing, with no zero-point, thermal or entropy terms and no spin–orbit coupling. They hold for this slab and coverage, and the slab's size wasn't varied for this case.", "A lower adsorbed form may still lie nearby. "], "doubts": ["The crystal's own narrow channels run straight through the slab, to its held back.", "Some of these results are doubtful; see the notes after them."], "reacting_bonds": {"mechanism_searched": "The reacting Si atom gains F, and the N atom from which it parts gains H.", "site_and_mechanism": "directly", "bonds_to_form": ["Si85–F161", "N99–H162"], "bonds_to_break": ["F161–H162", "Si85–N99"]}, "outcome": "Two saddles were found on the path. Its path passes a lower adduct in which the bond stays as a dative one (intermediate 1, 1.03 eV below the product in r²SCAN+rVV10), and like steps that are written as additions stop at that adduct.", "values": [{"quantity": "barrier", "definition": "The energy of saddle 2 less that of the adsorbed complex. It's the path's largest rise from a minimum to a later saddle. The path itself starts 1.07 eV above the latter, and no barrier between those two was calculated.", "eV": {"r²SCAN+rVV10": 2.05, "HSE06-D3(BJ)": 2.14, "rev-vdW-DF2": 2.02, "RPBE": 2.17, "ωB97M-V on a cluster": 2.11}, "agreement": "The slab's 3 methods with dispersion span 0.12 eV, or 6% of r²SCAN+rVV10's value.", "zero_point_term_to_add_eV": {"r²SCAN+rVV10": 0.06}}, {"quantity": "saddle's energy from the gas", "definition": "The energy of saddle 2 less that of the reactants apart. It's negative where the saddle lies below the gas's level.", "eV": {"r²SCAN+rVV10": 1.24, "HSE06-D3(BJ)": 1.4, "rev-vdW-DF2": 1.27, "RPBE": 1.73, "ωB97M-V on a cluster": 1.35}, "agreement": "The slab's 3 methods with dispersion agree on the sign, and span 0.16 eV, or 13% of r²SCAN+rVV10's value. RPBE, without dispersion, has the same sign as r²SCAN+rVV10.", "zero_point_term_to_add_eV": {"r²SCAN+rVV10": 0.11}}, {"quantity": "reverse barrier", "definition": "The energy of saddle 1 less that of intermediate 1. It's the largest such rise on the way back from the path's end.", "eV": {"r²SCAN+rVV10": 0.45, "HSE06-D3(BJ)": 0.49, "rev-vdW-DF2": 0.42, "RPBE": 0.49, "ωB97M-V on a cluster": 0.53}, "agreement": "The slab's 3 methods with dispersion span 0.07 eV, or 16% of r²SCAN+rVV10's value.", "zero_point_term_to_add_eV": {"r²SCAN+rVV10": -0.06}}, {"quantity": "adsorption energy", "definition": "The energy of the adsorbed complex less that of the reactants apart. It's negative where the gas binds, before it reacts. Only places near the reacting sites were searched.", "eV": {"r²SCAN+rVV10": -0.81, "HSE06-D3(BJ)": -0.74, "rev-vdW-DF2": -0.76, "RPBE": -0.44, "ωB97M-V on a cluster": -0.76}, "agreement": "The slab's 3 methods with dispersion agree on the sign, and span 0.07 eV, or 9% of r²SCAN+rVV10's value. RPBE, without dispersion, has the same sign as r²SCAN+rVV10.", "zero_point_term_to_add_eV": {"r²SCAN+rVV10": 0.05}}, {"quantity": "reaction energy", "definition": "The energy of the path's end less that of the reactants apart. It's negative where the step releases energy. The product is the minimum in which this path ends, and may not be the lowest.", "eV": {"r²SCAN+rVV10": 1.2, "HSE06-D3(BJ)": 1.34, "rev-vdW-DF2": 1.24, "RPBE": 1.67, "ωB97M-V on a cluster": 1.32}, "agreement": "The slab's 3 methods with dispersion agree on the sign, and span 0.14 eV, or 12% of r²SCAN+rVV10's value. RPBE, without dispersion, has the same sign as r²SCAN+rVV10.", "zero_point_term_to_add_eV": {"r²SCAN+rVV10": 0.11}}], "rate_constants": {"about": "log₁₀ of rates in s⁻¹ over one saddle at one site, by harmonic transition-state theory. Each takes its method's energies, and r²SCAN+rVV10's quantum vibrations of the atoms that the zero-point terms cover, with those under 50 cm⁻¹ raised to that. The spread is that of the methods with dispersion. It isn't the whole error, since tunnelling, other paths, anharmonic motion and the other atoms' entropy are left out. None is given where a barrier is too low for the theory, or from a molecule that the method binds by under 3kT. They haven't been checked against measurements, and aren't rates of growth or etching.", "tables": [{"of": "Backwards from intermediate 1 over saddle 1.", "rates": [{"celsius": 25, "log10_per_second": {"r²SCAN+rVV10": 6.3, "HSE06-D3(BJ)": 5.6, "rev-vdW-DF2": 6.7, "RPBE": 5.6, "ωB97M-V on a cluster": 4.9}, "spread_in_decades": 1.8}, {"celsius": 250, "log10_per_second": {"r²SCAN+rVV10": 9.3, "HSE06-D3(BJ)": 8.9, "rev-vdW-DF2": 9.5, "RPBE": 8.9, "ωB97M-V on a cluster": 8.5}, "spread_in_decades": 1.0}, {"celsius": 600, "log10_per_second": {"r²SCAN+rVV10": 11.0, "HSE06-D3(BJ)": 10.7, "rev-vdW-DF2": 11.1, "RPBE": 10.7, "ωB97M-V on a cluster": 10.5}, "spread_in_decades": 0.6}]}]}, "notes": ["A separate search over sites and conformers found no product of this equation alone that lies more than 0.05 eV below this path's."], "states": {"about": "All of these are r²SCAN+rVV10's, unless a key names another method. An atom's number is its place in the cell, and a bonded neighbour is any atom within about 1.3 times the sum of the covalent radii, which at a saddle can be a mere contact. Energies count from the surface before the step, with any arriving gas far away. An imaginary wavenumber is from DFT's curvature along a direction that the optimiser's model gave, so its size is roughly a lower limit. Stiff vibrations are the harmonic ones above 1300 cm⁻¹, of the atoms around the reacting bonds alone. A slab's gap and edges are those of the whole thin slab at its k-points, surface states and underside included, so they aren't the material's own. Where a molecule has no bound empty level, its LUMO is a state of its box. The dipole is the whole cell's, and is positive where its positive end is on top. Bader's charges are from VASP's smooth valence density, in basins that critic2 found, and in tests lay up to 0.23 e from those of our DFT code (about 6% of Si's, and 10% of H's). ", "in_order": [{"state": "the surface before the step", "is": "a minimum", "lengths_Å": {"Si85–N99": 1.7}, "stiff_vibrations_per_cm": [3380], "bonded_neighbours_Å": {"Si85": "N99 1.70, N94 1.71, N79 1.72, C157 1.97", "N99": "H132 1.02, Si85 1.70, Si72 1.71"}, "bader_charges_e": {"Si85": 3.03, "N99": -2.02}, "gap_eV": {"r²SCAN+rVV10": 4.0, "HSE06-D3(BJ)": 4.5}, "band_edges_from_the_vacuum_eV": {"r²SCAN+rVV10": {"highest_filled": -4.63, "lowest_empty": -0.63}, "HSE06-D3(BJ)": {"highest_filled": -5.23, "lowest_empty": -0.74}}, "dipole_e_Å": 0.43, "angles_deg": {"Si85–N99–Si72": 126}}, {"state": "the arriving gas", "is": "a molecule of HF", "lengths_Å": {"F161–H162": 0.92}, "stiff_vibrations_per_cm": [4055], "bonded_neighbours_Å": {"F161": "H162 0.92", "H162": "F161 0.92"}, "bader_charges_e": {"F161": -0.77, "H162": 0.77}, "homo_lumo_gap_eV": {"r²SCAN+rVV10": 9.72, "HSE06-D3(BJ)": 10.73}}, {"state": "the adsorbed complex", "is": "a minimum off the path, the lowest that was found with the gas whole, which may lie at another site", "energy_eV": -0.81, "lengths_Å": {"F161–H162": 1.05, "H162–N150": 1.41, "F161–H131": 1.98}, "stiff_vibrations_per_cm": [1799, 3370], "bonded_neighbours_Å": {"H131": "N98 1.02", "N150": "H153 1.02, H156 1.02, Si93 1.77", "F161": "H162 1.05", "H162": "F161 1.05"}, "bader_charges_e": {"H131": 0.48, "N150": -1.64, "F161": -0.81, "H162": 0.68, "sum over the atoms from the gas": -0.14}, "gap_eV": {"r²SCAN+rVV10": 4.29, "HSE06-D3(BJ)": 4.82}, "dipole_e_Å": 0.07}, {"state": "the path's start", "is": "a minimum", "energy_eV": 0.26, "lengths_Å": {"Si85–F161": 2.95, "N99–H162": 1.49, "F161–H162": 1.01, "Si85–N99": 1.75}}, {"state": "saddle 1", "is": "a saddle", "energy_eV": 0.62, "lengths_Å": {"Si85–F161": 2.27, "N99–H162": 1.06, "F161–H162": 1.48, "Si85–N99": 1.81}, "angles_deg": {"H162–F161–Si85": 65, "N99–Si85–F161": 68, "F161–H162–N99": 132, "Si85–N99–H162": 91}, "imaginary_wavenumber_per_cm": 255, "stiff_vibrations_per_cm": [1492, 2821, 3116], "bonded_neighbours_Å": {"Si85": "N79 1.73, N94 1.74, N99 1.81, C157 1.98, F161 2.27", "N99": "H132 1.04, H162 1.06, Si72 1.78, Si85 1.81", "F161": "Si85 2.27", "H162": "N99 1.06"}, "bader_charges_e": {"Si85": 3.01, "N99": -1.9, "F161": -0.81, "H162": 0.57, "sum over the atoms from the gas": -0.24}, "gap_eV": {"r²SCAN+rVV10": 4.08, "HSE06-D3(BJ)": 4.58}, "dipole_e_Å": 0.32}, {"state": "intermediate 1", "is": "a minimum", "energy_eV": 0.17, "lengths_Å": {"Si85–F161": 1.73, "N99–H162": 1.04, "F161–H162": 2.1, "Si85–N99": 1.84}, "stiff_vibrations_per_cm": [1655, 2985, 3101], "bonded_neighbours_Å": {"Si85": "F161 1.73, N79 1.77, N94 1.84, N99 1.84, C157 2.00", "N99": "H132 1.04, H162 1.04, Si72 1.79, Si85 1.84", "F161": "Si85 1.73", "H162": "N99 1.04"}, "bader_charges_e": {"Si85": 3.07, "N99": -1.84, "F161": -0.87, "H162": 0.52, "sum over the atoms from the gas": -0.35}, "gap_eV": {"r²SCAN+rVV10": 3.99, "HSE06-D3(BJ)": 4.48}, "dipole_e_Å": 0.36}, {"state": "saddle 2", "is": "a saddle", "energy_eV": 1.24, "lengths_Å": {"Si85–F161": 1.68, "N99–H162": 1.01, "F161–H162": 1.67, "Si85–N99": 2.58}, "angles_deg": {"H162–F161–Si85": 94, "N99–Si85–F161": 65, "F161–H162–N99": 128, "Si85–N99–H162": 71}, "stiff_vibrations_per_cm": [1583, 3428, 3590], "bonded_neighbours_Å": {"Si85": "F161 1.68, N94 1.73, N79 1.79, N100 2.24, C157 2.04", "N99": "H162 1.01, H132 1.02, Si72 1.70", "F161": "Si85 1.68", "H162": "N99 1.01"}, "bader_charges_e": {"Si85": 3.02, "N99": -1.73, "F161": -0.86, "H162": 0.5, "sum over the atoms from the gas": -0.37}, "gap_eV": {"r²SCAN+rVV10": 3.98, "HSE06-D3(BJ)": 4.49}, "dipole_e_Å": 0.33, "other_bonds_since_the_reactants": "Si85–N100 formed"}, {"state": "the path's end", "is": "a minimum", "energy_eV": 1.2, "lengths_Å": {"Si85–F161": 1.67, "N99–H162": 1.0, "F161–H162": 1.61, "Si85–N99": 2.85}, "stiff_vibrations_per_cm": [1578, 3482, 3602], "bonded_neighbours_Å": {"Si85": "F161 1.67, N94 1.73, N79 1.82, N100 2.02, C157 2.05", "N99": "H162 1.00, H132 1.01, Si72 1.68", "F161": "Si85 1.67", "H162": "N99 1.00"}, "bader_charges_e": {"Si85": 3.06, "N99": -1.74, "F161": -0.86, "H162": 0.52, "sum over the atoms from the gas": -0.34}, "gap_eV": {"r²SCAN+rVV10": 3.99, "HSE06-D3(BJ)": 4.5}, "dipole_e_Å": 0.31, "other_bonds_since_the_reactants": "Si85–N100 formed"}]}, "structures": {"about": "Positions in Å of the reacting groups and the atoms that hold them, with the vacuum along +z. The minima and saddles are r²SCAN+rVV10's. The slab is periodic in its plane, so two bonded atoms may be printed a cell apart.", "the path's start": "Si72 -1.16 2.38 11.57; N79 1.98 1.38 11.56; Si85 1.63 2.26 12.99; N94 2.20 3.85 13.12; N99 -0.12 2.32 12.99; N100 4.54 2.47 12.90; H132 -0.46 3.00 13.68; C157 2.10 1.68 14.86; F161 -0.04 0.19 14.27; H162 -0.17 1.01 13.69", "saddle 1": "Si72 -1.22 2.43 11.51; N79 1.94 1.35 11.58; Si85 1.54 2.13 13.06; N94 2.16 3.76 13.12; N99 -0.22 2.53 12.99; N100 4.55 2.45 12.91; H132 -0.46 3.37 13.56; C157 2.06 1.64 14.91; F161 0.26 0.38 13.75; H162 -0.47 1.65 13.53", "saddle 2": "Si72 -1.22 2.45 11.52; N79 2.06 1.37 11.61; Si85 2.20 2.04 13.27; N94 2.24 3.78 13.23; N99 -0.31 2.55 12.95; N100 4.38 2.39 12.89; H132 -0.64 3.24 13.62; C157 2.97 1.72 15.13; F161 1.16 0.92 13.98; H162 -0.22 1.66 13.41", "the path's end": "Si72 -1.23 2.44 11.53; N79 2.09 1.39 11.61; Si85 2.40 2.04 13.28; N94 2.27 3.77 13.25; N99 -0.38 2.58 12.98; N100 4.35 2.38 12.89; H132 -0.71 3.25 13.66; C157 3.10 1.72 15.19; F161 1.28 1.02 13.98; H162 -0.04 1.74 13.41"}, "notes_on_the_results": {"doubts": ["The path's start lies 1.07 eV above the adsorbed complex. No path up to it was converged, so a higher saddle may lie there."]}, "run_times": ["relaxations with the learned potential PET-MAD and D3(BJ) (160 atoms): 101 s on 8 vCPUs (AMD EPYC).", "search for the lowest product with the learned potential PET-MAD and D3(BJ) (162 atoms): 1,026 s on 16 vCPUs (AMD EPYC).", "search for the step's paths with the learned potential PET-MAD and D3(BJ) (162 atoms): 4,988 s on 16 vCPUs (AMD EPYC).", "starts for a second search with the learned potential PET-MAD and D3(BJ) (162 atoms): 769 s on 8 vCPUs (AMD EPYC).", "searches for saddles and their ends with a learned potential, and not DFT (162 atoms): 128 s on one shared H100.", "first guesses at the step's saddles with the learned potential PET-MAD and D3(BJ) (162 atoms): 877 s on 16 vCPUs (AMD EPYC).", "relaxations with a learned potential, and not DFT (162 atoms): 57 s on one shared H100.", "checks of the proposed structures with the learned potential PET-MAD and D3(BJ) (162 atoms): 32 s on 8 vCPUs (AMD EPYC).", "search for adsorbed complexes with the learned potential PET-MAD and D3(BJ) (162 atoms): 739 s on 16 vCPUs (Intel Xeon).", "single points of a molecule or a capped cluster in HSE06-D3(BJ), ωB97M-V, r²SCAN+rVV10, in a triple-zeta basis, in PySCF, 6 runs (29 to 31 atoms): 229 to 325 s each on 16 vCPUs (AMD EPYC, Intel Xeon).", "single points of a molecule or a capped cluster in HSE06-D3(BJ), ωB97M-V, r²SCAN+rVV10, in a triple-zeta basis, in PySCF (2 atoms): 10 s on 8 vCPUs (AMD EPYC)."]}